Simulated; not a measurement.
{"formula": "Ba2PdPt4Sn3", "space_group": "P-4m2", "property": "band gap", "method": {"name": "HSE06, without phonons or spin–orbit coupling", "program": "dft", "known_error": "In our tests HSE06 closed several narrow gaps, of up to 0.3 eV, and an optical one of 0.75 eV. A zero can also be false where the real crystal has a lower symmetry."}, "structure": {"cell": {"a": 4.636, "c": 10.937}, "sites": [["Ba", "2g", 0, 0.5, 0.2428], ["Pd", "1a", 0, 0, 0], ["Pt", "1c", 0.5, 0.5, 0.5], ["Pt", "1d", 0, 0, 0.5], ["Pt", "2g", 0, 0.5, 0.8667], ["Sn", "1b", 0.5, 0.5, 0], ["Sn", "2g", 0, 0.5, 0.6227]], "relaxed_in": "r²SCAN", "starting_structure": "a calculated one from the Alexandria database"}, "values": {"band_gap_eV": 0.0, "band_gap_with_spin_orbit_eV": null}, "ground_state": {"method": "r²SCAN", "program": "dft", "energy_above_hull_meV_per_atom": 71, "band_gap_eV": 0.0, "band_gap_with_spin_orbit_eV": 0.0, "magnetic_order": "none"}, "notes_on_the_results": {"notes": ["HSE06 with spin–orbit coupling wasn't run, since so plain a metal would have no gap with it either."]}, "run_times": {"this_property": ["HSE06 single point with band energies (10 atoms, 64 k-points, bands at 5 k-points): 76 s on 16 vCPUs (Intel Xeon)."]}}